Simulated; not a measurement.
{"formula": "Sc4Rh2Zn", "space_group": "R-3m", "property": "optical response and colour of a metal", "method": {"name": "r²SCAN", "program": "dft", "known_error": "In our tests on 21 metals, its reflectance near 633 nm missed the measured one by 4 percentage points in the median, but by 19 to 28 in copper, TiN and AuAl₂, and in an earlier test by 38 in VN."}, "notes": ["The spectrum is that of independent particles, without local fields or spin–orbit coupling. The free electrons' damping isn't calculated, but taken as 0.1 eV. The transitions between bands are smeared by 0.1 eV, and their lifetimes, which would smooth peaks and dips, are left out.", "A reflectance is a flat surface's at normal incidence, and the colour is that of its mirror reflection in daylight. They and ε are means over polarisations. The film is free-standing and has that mean ε, and the sunlight is AM1.5G. The sphere is far smaller than the wavelength, and a value for a range is a mean over photon energy. The dip is the lowest clear local minimum from 390 to 750 nm, and its place is only rough.", "The lowest plasmon is taken as the first energy at which ε₁ rises through zero with an ε₂ under 2, or under 5 if that zero is sharp. The strongest peak of energy loss can lie far higher. Over 8 eV ε₁ often grazes zero, so the plasmon can be many eV wide, and another zero could have counted. Its energy hasn't been tested against measurement."], "structure": {"cell": {"a": 4.585, "c": 21.942}, "sites": [["Sc", "6c", 0, 0, 0.1295], ["Sc", "6c", 0, 0, 0.381], ["Rh", "6c", 0, 0, 0.2537], ["Zn", "3a", 0, 0, 0]], "relaxed_in": "r²SCAN", "starting_structure": "a calculated one from the Alexandria database"}, "values": {"unscreened_plasma_energy_of_free_electrons_eV": 3.74, "least_unscreened_plasma_energy_over_polarisations_eV": 3.6, "polarisation_of_plasmon_and_onset": "none, as they are those of the mean ε", "lowest_plasmon_eV": 12.64, "interband_onset_eV": null, "reflectance_percent": {"450 nm": 39, "550 nm": 40, "633 nm": 52, "650 nm": 53}, "permittivity_at_633_nm": {"ε1": -2.7, "ε2": 13}, "dip_in_reflectance": {"wavelength_nm": 440, "reflectance_percent": 38}, "interband_ε2": {"0.5 eV": 48, "0.75 eV": 35, "1 eV": 25, "1.25 eV": 24, "1.5 eV": 20, "2 eV": 12, "3 eV": 11, "5 eV": 10}, "plasmonic_quality_−ε1/ε2_at_633_nm": 0.21, "colour_CIELAB": {"L*": 71, "a*": 7, "b*": 3, "C*": 8}, "sunlight_absorbed_by_an_opaque_piece_percent": 47, "daylight_through_a_10_nm_film_percent": 38, "width_of_hyperbolic_range_eV": 0.0, "absorption_of_a_small_sphere_in_water_um2_per_um3": {"400 to 700 nm": 18, "700 to 1350 nm": 6.6}, "mean_interband_ε2_from_800_to_2500_nm": 29}, "ground_state": {"method": "r²SCAN", "program": "dft", "energy_above_hull_meV_per_atom": 62, "magnetic_order": "none"}, "notes_on_the_results": {"notes": ["The free electrons' plasma energy is 3.74 eV (3.8 across c and 3.6 along c). The mean ε₁ first rises through zero at 2.14 eV, but with an ε₂ of 10 that is too damped to count as a plasmon. The lowest zero that is sharp, or has little loss, is the plasmon at 12.64 eV.", "Up to 8 eV, the mean ε₂ of the transitions between bands has local peaks of 14 at 3.6 eV and 10 at 5.1 eV. It is already over 1 at 0.3 eV, the lowest energy that is looked at, so no onset is given. A clear window, in which it stays under 1 just above the plasmon, is looked for only where the plasmon lies under 5 eV.", "At 633 nm, depending on the polarisation, it reflects 50% across c and 55% along c, a contrast of 4 points by the unrounded values.", "Between 0.5 and 5 eV, a small sphere of it in water absorbs with its most prominent peak at 4.68 eV, where its cross-section for each volume is 60 μm² per μm³ and ε is −1.2 + 7.3i. The sphere's plasmon needs ε₁ near −3.5 and a small ε₂.", "From 4.97 eV to 5.09 eV, ε₁ is negative for one polarisation and positive for another, and that is the widest of several such stretches. But to count as hyperbolic it has to be larger in size than ε₂ in both, and no such range is 0.05 eV wide. Within that stretch it comes nearest at 5.02 eV, where ε is 0.87 + 10i across c and −0.98 + 10i along c."]}, "run_times": {"this_property": ["r²SCAN single point with independent-particle optics (7 atoms, 500 k-points, 117 bands, k·p interpolation between the k-points): 67 s on 4 vCPUs (AMD EPYC)."]}}